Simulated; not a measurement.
{"formula": "LaAuAs", "space_group": "P6_3/mmc", "property": "relaxed structure and formation energy", "method": {"name": "r²SCAN", "program": "our DFT code", "known_error": "On compounds other than oxides and halides in our tests, it missed measured formation enthalpies by 0.06 eV per atom and volumes by 1.6% on average. Its competing phases and elements may have used any of our builds. Put on one zero, their energies agreed within 0.13 meV per atom in nine of ten, but about one magnetic run in fifty ended in another state."}, "notes": ["A learned potential took the relaxation's first steps, and DFT finished it. No distortion of lower symmetry was looked for, except any that an order of spins or orbitals brings, so the crystal may be unstable against one.", "The values with spin–orbit coupling rest on a further run, with no atom moved. All the others leave it out. In our tests on six compounds, our DFT code and VASP differed by 0.01 eV per atom on average in the coupling's effect on the formation energy.", "The hull is built from a list of measured and predicted phases of these elements, in the same method. Most of those were relaxed by a learned potential and then loosely by DFT, which in a few left the potential's cell as it was.", "In our tests the cohesive energies of 22 transition metals missed by 0.4 eV per atom on average, and a compound carries its elements' errors in proportion.", "The states at the Fermi level are averaged over about 0.1 eV.", "A label such as La1 counts that element's sites, in the structure's order.", "The formation energy is relative to double hcp La, fcc Au and black As (not its usual form).", "Our list of phases has no other structure of this formula, so none was compared."], "structure": {"cell": {"a": 4.488, "c": 16.602}, "sites": [["La", "2a", 0, 0, 0], ["La", "2b", 0, 0, 0.25], ["Au", "4f", "1/3", "2/3", 0.1527], ["As", "4f", "1/3", "2/3", 0.6081]], "relaxed_in": "r²SCAN", "before_relaxation": {"source": "a calculated one from the Alexandria database", "space_group": "P6_3/mmc", "cell": {"a": 4.519, "c": 16.531}, "sites": [["La", "2a", 0, 0, 0], ["La", "2b", 0, 0, 0.25], ["Au", "4f", "1/3", "2/3", 0.1518], ["As", "4f", "1/3", "2/3", 0.6077]]}}, "values": {"formation_energy_eV_per_atom": -1.151, "energy_above_hull_meV_per_atom": 75, "cohesive_energy_eV_per_atom": 4.56, "band_gap_eV": 0.0, "states_at_fermi_level_per_eV_per_atom": 0.09, "unenhanced_sommerfeld_coefficient_mJ_per_K2_per_mol_of_atoms": 0.22, "density_g_per_cm3": 9.42, "volume_Å3_per_atom": 24.13, "magnetic_order": "none", "formation_energy_with_spin_orbit_eV_per_atom": -1.163, "band_gap_with_spin_orbit_eV": 0.0, "states_at_fermi_level_with_spin_orbit_per_eV_per_atom": 0.09, "dimensions_of_bonding": 3, "is_polar": false, "nearest_neighbours_Å": {"Au–As": 2.69, "La–Au": 3.05, "La–As": 3.15}, "neighbours": {"La1": "6 As at 3.15 Å and 6 Au at 3.62 Å [LaAs₆ octahedron]", "La2": "6 Au at 3.05 Å and 6 As at 3.50 Å", "Au": "3 As at 2.69 Å, 6 La (3 at 3.05 and 3 at 3.62 Å) and 1 Au at 3.23 Å", "As": "3 Au at 2.69 Å and 6 La (3 at 3.15 and 3 at 3.50 Å)"}, "lowest_mixture_of_other_formulas": [{"formula": "LaAs", "space_group": "Fm-3m", "share_of_atoms": 0.667, "formation_energy_eV_per_atom": -1.838, "structure_is_from": "the Materials Project"}, {"formula": "Au", "share_of_atoms": 0.333}], "energy_above_that_mixture_meV_per_atom": 75}, "notes_on_the_results": {"notes": ["Through its 6 As, each La shares faces with 2 La, edges with 6 La and 6 Au, and corners with 12 La (La–As–La 133°) and 6 Au. Through its 3 As, Au shares edges with 6 La, and corners with 6 La and 6 Au (Au–As–Au 113°).", "The relaxed crystal is itself among the listed phases, one built by analogy with a form of LaAuSb.", "No lower state came from starting with parallel spins.", "It has no gap, as the valence and conduction bands overlap, by at least 0.23 eV.", "With spin–orbit coupling it has no gap, as the valence and conduction bands overlap by at least 0.18 eV. Without it there is none, as they overlap by at least 0.23 eV. The two overlaps come from different k-points, so a change in them needn't all be the coupling's."]}, "run_times": {"relaxation_and_ground_state": ["The learned potential PET-MAD, first guess at the structure, which DFT may not use (12 atoms): 13 s on 4 vCPUs (AMD EPYC).", "Our DFT code, r²SCAN single point, 5 runs (12 atoms): from 13 s (192 k-points, light settings) to 37 s (192 k-points, spin-polarised, light settings) on 4 vCPUs (Intel Xeon), summing to 2.0 min.", "Our DFT code, r²SCAN relaxation (12 atoms, 192 k-points, 5 steps): 19 s on 16 vCPUs (Intel Xeon).", "Our DFT code, r²SCAN single point with band energies, 2 runs (12 atoms, 243 k-points): 10 s (bands at 249 k-points) and 27 s (bands at 90 k-points) on 16 vCPUs.", "Our DFT code, r²SCAN single point with band energies, 2 runs (12 atoms, 243 k-points): 30 s (bands at 32 k-points) and 36 s (bands at 39 k-points) on 4 vCPUs (Intel Xeon).", "Our DFT code, r²SCAN single point with density of states (12 atoms, 98 k-points, 784-point k-mesh for the density of states): 17 s on 16 vCPUs (Intel Xeon).", "Our DFT code, r²SCAN+SOC single point with density of states (12 atoms, 98 k-points, 784-point k-mesh for the density of states): 45 s on 16 vCPUs (Intel Xeon).", "Our DFT code, r²SCAN+SOC single point with band energies (12 atoms, 98 k-points, bands at 12 k-points): 11 s on 16 vCPUs (AMD EPYC).", "Together these used 48 vCPU-minutes."]}}